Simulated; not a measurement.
{"material": "Ti(0001) on YF₃(001) (β-YF₃ structure)", "family": "metal films on oxides and halides", "design": {"metal": "Ti(0001)", "substrate": "YF3(001)"}, "interface": "Ti(0001) on YF₃(001) (β-YF₃ structure)", "metal_structure": "hcp", "model": "A clean film on a clean face, at 0 K. It is strained to a common cell with at least six of its atoms to a layer, and never to a smaller one or a multiple of that, even where the two lattices match, so it usually meets the face at many different sites. The work of adhesion is the work to part them, or twice the metal's surface energy if that is less. The contact angle follows from it by the Young–Dupré equation.", "method": "r²SCAN+rVV10 with PAW at 450 eV, in the DFT code. The learned potential PET-MAD searched for the face's reconstruction and the film's placing, and DFT relaxed the lowest that it found, with the ceramic's lower half held and the film's outer layers rigid. There is no dipole correction. Each material's crystal and surface energy, and an insulator's band edges, were calculated once beforehand, and aren't among this design's timed runs.", "check_against_measurements": {"summary": "The work of adhesion was compared with published wetting, mostly read at second hand (Harding 1970, Ogino 1973, Li 1992, Gladkikh 2015, and others). Nearly all is of liquid drops, whose works were divided by 0.78, the median ratio of the liquids' measured tensions to the calculated surface energies. On 46 pairs, changes were 0.73 J/m² off, against 0.84 for predicting none, but changes of substrate alone were no better than predicting none, and Fe, Co and Ni on silica came out about 1 J/m² too low. So the least change is supported only for a change of metal. A single contact angle, fitted to all pairs, does better, at 0.60. Pairs that reacted in the laboratory were left out, though some are allowed here, such as Ti on MgO. The angle was not scored, and the height and the barrier are unchecked. Three pairs that were found later, on Y₂O₃ and BaTiO₃, were missed by 0.4 to 0.6 J/m², and leave those figures nearly as they are. Only 16 of the listed crystals were compared, so the rest are unchecked, as are films of Sb, Bi and compounds.", "properties": {"work of adhesion": {"bar": "missed, with an error in a change of 0.73 J/m² where at most 0.45 was allowed, and 73% of signs right where 80% were needed", "least_change_taken_as_resolved": "0.8 J/m²"}}, "failed": {"a work of adhesion's change between two substrates": "an error in a change of 0.68 J/m², against a bar of 0.45 and 0.60 for predicting no change"}}, "warnings": ["To fit the cell, the film is strained by over 7% in one direction, far more than a thick film would hold. The work to part is that strained film's, while the metal's surface energy, which sets the contact angle and caps the work of adhesion, is the unstrained one."], "work_of_adhesion_J_per_m2": 1.47, "work_to_part_J_per_m2": 1.47, "work_to_part_before_sides_relax_J_per_m2": 2.5, "work_to_part_by_PET_MAD_J_per_m2": 1.52, "contact_angle_degrees": 113, "metal_surface_energy_J_per_m2": 2.4, "ceramic_surface_energy_mean_of_both_faces_J_per_m2": 1.05, "first_layer_above_highest_ceramic_atom_angstrom": 1.7, "first_layer_to_nearest_ceramic_atom": {"Ti–F": {"least_angstrom": 2.02, "mean_angstrom": 2.64}, "Ti–Y": {"least_angstrom": 3.15, "mean_angstrom": 3.45}}, "in_the_top_angstrom_of_a_cell_of_the_bare_face": "3 F and 1 Y", "area_angstrom2": 87.0, "film_principal_strains": [0.0712, -0.088], "angle_as_laid_between_film_shortest_in_plane_bond_and_face_shortest_repeat_degrees": 12.1, "k_mesh": [3, 3, 1], "electron_barrier_with_HSE06_edges_eV": 3.28, "ceramic_HSE06_gap_on_its_mesh_eV": 10.32, "barrier_range_over_the_middle_atoms_eV": 1.06, "barrier_definition": "The bulk's HSE06 conduction edge, lined up on the electrostatic potential at the slab's middle atoms, less the slab's r²SCAN+rVV10 Fermi level. The range is the span of those atoms' line-ups. That span is between single sites of a thin, relaxed slab, and isn't the mean's error. In 173 test designs the innermost atoms alone moved the mean by at most about 0.25 eV.", "bulk_HSE06_and_r2SCAN_edges_seconds_on_16_CPUs": 31, "crystals": ["YF₃ is indexed in Pnma, with a = 6.364 Å, b = 6.838 Å, c = 4.347 Å, as DFT relaxed it. It started from the Crystallography Open Database's entry 4124705, which PET-MAD relaxed first."], "structure_relaxed_by_PET_MAD": {"cell_angstrom": [[6.364, 6.838, 0.0], [-6.364, 6.838, 0.0], [0.0, 0.0, 28.313]], "elements": ["F", "F", "F", "F", "F", "F", "Y", "Y", "Y", "Y", "F", "F", "F", "F", "F", "F", "F", "F", "F", "F", "F", "F", "Y", "Y", "Y", "Y", "F", "F", "F", "F", "F", "F", "F", "F", "F", "F", "F", "F", "Y", "Y", "Y", "Y", "F", "F", "F", "F", "F", "F", "F", "F", "F", "F", "F", "F", "Y", "Y", "Y", "Y", "F", "F", "F", "F", "F", "F", "Ti", "Ti", "Ti", "Ti", "Ti", "Ti", "Ti", "Ti", "Ti", "Ti", "Ti", "Ti", "Ti", "Ti", "Ti", "Ti", "Ti", "Ti", "Ti", "Ti", "Ti", "Ti", "Ti", "Ti", "Ti", "Ti", "Ti", "Ti", "Ti", "Ti", "Ti", "Ti", "Ti", "Ti", "Ti", "Ti", "Ti", "Ti", "Ti", "Ti", "Ti", "Ti", "Ti", "Ti", "Ti", "Ti", "Ti", "Ti"], "positions_angstrom": [[2.521, 3.184, 5.501], [2.521, 10.023, 5.501], [-3.842, 7.071, 5.5], [2.522, 7.071, 5.5], [0.271, 5.128, 6.167], [0.271, 11.967, 6.167], [-2.383, 8.547, 6.3], [3.981, 8.547, 6.3], [2.376, 5.128, 6.665], [-3.988, 5.128, 6.665], [-0.283, 8.548, 6.825], [-0.283, 1.709, 6.825], [-2.026, 10.697, 6.897], [-2.026, 3.858, 6.897], [4.338, 6.398, 6.897], [-2.026, 6.398, 6.897], [1.156, 3.779, 8.04], [1.156, 10.618, 8.04], [1.156, 6.478, 8.039], [-5.208, 6.478, 8.039], [-3.347, 8.548, 8.199], [3.018, 8.548, 8.199], [-0.738, 11.967, 8.245], [-0.738, 5.129, 8.245], [0.832, 1.71, 8.853], [0.832, 8.548, 8.853], [3.321, 5.129, 8.955], [-3.043, 5.129, 8.955], [-1.056, 9.826, 9.094], [-1.056, 2.987, 9.094], [-1.056, 7.271, 9.094], [5.308, 7.271, 9.094], [2.141, 2.964, 10.303], [2.196, 9.83, 10.279], [-4.201, 7.27, 10.293], [2.154, 7.291, 10.302], [0.206, 5.114, 10.383], [0.179, 11.957, 10.431], [-2.3, 8.529, 10.491], [4.066, 8.556, 10.536], [2.334, 5.127, 10.919], [-3.928, 5.127, 10.993], [-0.124, 8.603, 11.139], [-0.132, 1.681, 11.192], [-2.145, 10.693, 11.484], [-2.047, 3.827, 11.461], [4.213, 6.398, 11.522], [-2.04, 6.382, 11.342], [1.21, 3.928, 12.59], [1.141, 10.682, 12.474], [1.159, 6.352, 12.547], [-5.28, 6.41, 12.475], [-3.19, 8.554, 12.51], [3.116, 8.553, 12.567], [-0.722, 11.94, 12.673], [-0.814, 5.126, 12.898], [1.136, 1.725, 13.083], [1.045, 8.516, 13.082], [3.662, 5.038, 14.05], [-3.086, 5.235, 13.367], [-0.74, 10.044, 14.024], [-0.814, 2.778, 13.632], [-0.981, 7.429, 13.432], [5.477, 6.9, 14.094], [-3.486, 19.193, 15.303], [-4.226, 22.209, 16.133], [-0.579, 16.351, 15.651], [-0.978, 18.974, 16.328], [-1.507, 21.383, 15.358], [-2.229, 24.192, 15.646], [1.53, 18.168, 15.732], [1.174, 21.184, 16.192], [0.531, 24.061, 15.857], [-6.051, 20.187, 15.861], [3.843, 20.265, 15.528], [-3.322, 16.339, 15.915], [-2.436, 17.689, 18.127], [-2.884, 20.602, 17.989], [-5.708, 21.42, 18.272], [0.33, 17.367, 18.151], [-0.184, 20.323, 18.39], [-0.962, 22.833, 17.822], [-3.406, 23.724, 18.209], [2.438, 19.556, 17.974], [1.782, 22.683, 18.267], [-4.918, 18.695, 18.007], [-1.229, 25.739, 17.77], [-2.044, 14.879, 17.839], [-3.478, 19.362, 20.5], [-4.009, 22.211, 20.5], [-0.296, 15.943, 20.5], [-0.826, 18.792, 20.5], [-1.357, 21.642, 20.5], [-1.887, 24.491, 20.5], [1.825, 18.222, 20.5], [1.295, 21.072, 20.5], [0.765, 23.921, 20.5], [-6.13, 19.932, 20.5], [3.947, 20.502, 20.5], [-2.948, 16.513, 20.5], [-2.418, 18.222, 22.813], [-2.948, 21.072, 22.813], [-5.6, 21.642, 22.813], [0.234, 17.652, 22.813], [-0.296, 20.502, 22.813], [-0.826, 23.351, 22.813], [-3.478, 23.921, 22.813], [2.356, 19.932, 22.813], [1.825, 22.781, 22.813], [-5.069, 18.792, 22.813], [-1.357, 26.2, 22.813], [-1.887, 15.373, 22.813]]}, "structure_relaxed_by_DFT": {"cell_angstrom": [[6.364, 6.838, 0.0], [-6.364, 6.838, 0.0], [0.0, 0.0, 28.313]], "elements": ["F", "F", "F", "F", "F", "F", "Y", "Y", "Y", "Y", "F", "F", "F", "F", "F", "F", "F", "F", "F", "F", "F", "F", "Y", "Y", "Y", "Y", "F", "F", "F", "F", "F", "F", "F", "F", "F", "F", "F", "F", "Y", "Y", "Y", "Y", "F", "F", "F", "F", "F", "F", "F", "F", "F", "F", "F", "F", "Y", "Y", "Y", "Y", "F", "F", "F", "F", "F", "F", "Ti", "Ti", "Ti", "Ti", "Ti", "Ti", "Ti", "Ti", "Ti", "Ti", "Ti", "Ti", "Ti", "Ti", "Ti", "Ti", "Ti", "Ti", "Ti", "Ti", "Ti", "Ti", "Ti", "Ti", "Ti", "Ti", "Ti", "Ti", "Ti", "Ti", "Ti", "Ti", "Ti", "Ti", "Ti", "Ti", "Ti", "Ti", "Ti", "Ti", "Ti", "Ti", "Ti", "Ti", "Ti", "Ti", "Ti", "Ti"], "positions_angstrom": [[2.521, 3.184, 5.501], [2.521, 10.023, 5.501], [-3.842, 7.071, 5.5], [2.522, 7.071, 5.5], [0.271, 5.128, 6.167], [0.271, 11.967, 6.167], [-2.383, 8.547, 6.3], [3.981, 8.547, 6.3], [2.376, 5.128, 6.665], [-3.988, 5.128, 6.665], [-0.283, 8.548, 6.825], [-0.283, 1.709, 6.825], [-2.026, 10.697, 6.897], [-2.026, 3.858, 6.897], [4.338, 6.398, 6.897], [-2.026, 6.398, 6.897], [1.156, 3.779, 8.04], [1.156, 10.618, 8.04], [1.156, 6.478, 8.039], [-5.208, 6.478, 8.039], [-3.347, 8.548, 8.199], [3.018, 8.548, 8.199], [-0.738, 11.967, 8.245], [-0.738, 5.129, 8.245], [0.832, 1.71, 8.853], [0.832, 8.548, 8.853], [3.321, 5.129, 8.955], [-3.043, 5.129, 8.955], [-1.056, 9.826, 9.094], [-1.056, 2.987, 9.094], [-1.056, 7.271, 9.094], [5.308, 7.271, 9.094], [2.17, 2.961, 10.256], [2.22, 9.832, 10.238], [-4.193, 7.254, 10.248], [2.179, 7.279, 10.264], [0.265, 5.099, 10.256], [0.192, 11.947, 10.364], [-2.296, 8.505, 10.511], [4.071, 8.553, 10.554], [2.334, 5.11, 10.952], [-3.91, 5.122, 11.027], [-0.107, 8.592, 11.092], [-0.126, 1.68, 11.154], [-2.136, 10.673, 11.48], [-2.032, 3.809, 11.462], [4.224, 6.379, 11.512], [-2.021, 6.356, 11.29], [1.156, 3.886, 12.509], [1.126, 10.641, 12.392], [1.109, 6.337, 12.444], [-5.313, 6.403, 12.395], [-3.245, 8.525, 12.45], [3.09, 8.534, 12.516], [-0.708, 11.916, 12.681], [-0.828, 5.091, 12.974], [1.104, 1.694, 13.111], [1.022, 8.478, 13.084], [3.659, 5.005, 14.036], [-3.112, 5.274, 13.294], [-0.772, 10.017, 13.958], [-0.841, 2.726, 13.696], [-1.025, 7.422, 13.388], [5.432, 6.889, 14.053], [-3.526, 19.266, 15.26], [-4.151, 22.152, 16.063], [-0.485, 16.358, 15.731], [-0.938, 18.978, 16.253], [-1.526, 21.393, 15.323], [-2.175, 24.146, 15.603], [1.602, 18.16, 15.758], [1.192, 21.199, 16.125], [0.522, 24.08, 15.848], [-6.066, 20.136, 15.804], [3.816, 20.244, 15.524], [-3.322, 16.335, 15.784], [-2.43, 17.732, 18.012], [-2.869, 20.64, 17.95], [-5.74, 21.491, 18.146], [0.315, 17.51, 18.131], [-0.232, 20.417, 18.302], [-0.999, 22.906, 17.819], [-3.422, 23.799, 18.092], [2.414, 19.638, 17.956], [1.782, 22.73, 18.179], [-4.89, 18.781, 17.941], [-1.212, 25.775, 17.775], [-2.064, 14.903, 17.783], [-3.599, 19.46, 20.422], [-4.13, 22.31, 20.422], [-0.417, 16.041, 20.422], [-0.948, 18.891, 20.422], [-1.478, 21.74, 20.422], [-2.008, 24.589, 20.422], [1.704, 18.321, 20.422], [1.174, 21.17, 20.422], [0.644, 24.019, 20.422], [-6.251, 20.03, 20.422], [3.826, 20.6, 20.422], [-3.069, 16.611, 20.422], [-2.539, 18.321, 22.735], [-3.069, 21.17, 22.735], [-5.721, 21.74, 22.735], [0.113, 17.751, 22.735], [-0.417, 20.6, 22.735], [-0.948, 23.45, 22.735], [-3.599, 24.019, 22.735], [2.235, 20.03, 22.735], [1.704, 22.88, 22.735], [-5.19, 18.89, 22.735], [-1.478, 26.299, 22.735], [-2.008, 15.471, 22.735]]}, "notes_on_the_results": {"warnings": ["The ceramic's highest atom, from which the height is taken, is one F that stands 0.21 Å higher than the top of the bare face. It needn't have risen alone."]}, "run_times": ["search of a film's placings with PET-MAD (112 atoms): 84 s on 16 vCPUs (AMD EPYC).", "r²SCAN+rVV10 relaxation of a slab, 5 runs (48 to 112 atoms): 44 to 697 s each on 16 vCPUs (AMD EPYC, Intel Xeon).", "r²SCAN+rVV10 levels of a slab (112 atoms): 189 s on 16 vCPUs (Intel Xeon)."]}